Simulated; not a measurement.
{"formula": "Cu6Ge", "space_group": "R-3m", "property": "surface energy and work function", "of": {"face": "(0 0 0 1)", "terminations": ["Ge, with Cu at 0.84 Å beneath it as cut", "Cu, with Cu at 0.87 Å and Cu at 1.67 Å beneath it as cut"]}, "method": {"name": "r²SCAN on a slab", "program": "dft", "known_error": "In our r²SCAN tests, work functions were 0.2 eV too low on average and up to 0.7 (37 faces of 16 crystals), and five elements' mean surface energies within 21% of measurement; compounds' are untested."}, "notes": ["The surface stress is rough: in our test on one face of a metal, it went from 0.8 to 1.9 N/m with the mesh and the thickness.", "The cut breaks 48.7 Cu–Ge (2.50 to 2.91 Å) and 34.8 Cu–Cu (2.55 to 2.89 Å) bonds per nm², for the two new faces together.", "The slab's two sides differ, so its energy and stress are their means, and any pair of numbers is in the order of the terminations.", "The slab is bare and stoichiometric. A learned potential (PET-OMat) chose its cut and starting positions, from which r²SCAN relaxed it, with its middle held. A reconstruction may have been missed, and no other thickness was tried."], "values": {"mean_surface_energy_J_per_m2": 1.43, "work_function_eV": [4.92, 4.33], "mean_tensile_surface_stress_averaged_over_directions_N_per_m": 1.8, "outer_atoms_move_out_from_slab_middle_A": [{"Ge": -0.13}, {"Cu": -0.22}]}, "structure": {"cell": {"a": 4.075, "c": 17.517}, "sites": [["Cu", "6c", 0, 0, 0.1434], ["Cu", "6c", 0, 0, 0.2855], ["Cu", "6c", 0, 0, 0.4311], ["Ge", "3a", 0, 0, 0]], "relaxed_in": "r²SCAN", "starting_structure": "a calculated one from the Alexandria database", "slab": {"atoms": 21, "thickness_A": 17.5, "surface_cell": {"a": 4.08, "b": 4.08, "gamma": 120.0}}}, "ground_state": {"method": "r²SCAN", "program": "dft", "energy_above_hull_meV_per_atom": 35, "magnetic_order": "none"}, "notes_on_the_results": {"notes": ["Another cut of this face gives 1.39 J/m²."]}, "run_times": {"this_property": ["The learned potential PET-OMat, first guess at the structure, which DFT may not use (7 atoms): 10 s on 4 vCPUs (AMD EPYC).", "The learned potential PET-OMat, screening and relaxations of candidate slabs, 3 runs (at most 112 atoms): from 57 s (1 face) to 4.2 min (16 faces) on 16 vCPUs (Intel Xeon), summing to 6.3 min.", "r²SCAN relaxation in a fixed cell (42 atoms, 36 k-points, cell with vacuum, 4 steps): 73 s on 16 vCPUs (Intel Xeon 6975P-C).", "r²SCAN relaxation in a fixed cell (21 atoms, 81 k-points, cell with vacuum, 4 steps): 1.9 min on 4 vCPUs (Intel Xeon Platinum 8375C).", "r²SCAN relaxation in a fixed cell (42 atoms, 54 k-points, cell with vacuum, 5 steps): 5 s on one H100 GPU.", "r²SCAN single point, 7 runs: from 37 s (7 atoms, 2,304 k-points) to 9.4 min (42 atoms, 72 k-points, cell with vacuum) on 4 vCPUs (Intel Xeon), summing to 23 min.", "r²SCAN relaxation in a fixed cell (28 atoms, 81 k-points, cell with vacuum, 5 steps): 58 s on 16 vCPUs (AMD EPYC).", "r²SCAN single point (28 atoms, 196 k-points, cell with vacuum): 49 s on 16 vCPUs (AMD EPYC).", "Together these used 4.2 vCPU-hours and 5 s of an H100.", "These runs were for 4 cuts of its faces together."]}}